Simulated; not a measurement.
{"formula": "Ti2VO5", "space_group": "C2/c", "property": "orbital make-up of the electronic states", "method": {"name": "r²SCAN+U (U = 1.4 eV on Ti and 1 eV on V), with Löwdin's projections of the states", "program": "our DFT code", "known_error": "In our tests on eleven compounds of Cr to Ni, VASP's U, which acts on other orbitals than our DFT code's, gave the d states 1 to 9 points more of the valence edge, in one made the lowest empty state another band's, and moved the d states' centre up by up to 0.4 eV and the anion's p down by up to 0.6 in the five where those were compared, while another choice of orbitals often changes a share by 10 to 60% of itself."}, "notes": ["Our DFT code projects the states on free atoms' orbitals, made orthogonal by Löwdin's method, and our own script averages over energy, so counts and shares are approximate.", "A shell's centre is the mean energy of the middle 80% of its filled states, over all its element's atoms, and its marks are the means around their 10% and 90% points. Its count includes its share of the bonds, so a formally empty shell has one too.", "What a shell has below the lowest energy that is counted, as in the 2s bands of N, O and F, is left out, so its count can be short.", "Energies are from the valence-band top, and states are counted down to −12 eV. A shell may have gaps between its marks, so its centre is a mean and needn't be a level. Weight in a distant band can pull a mark far out, and the centre too.", "The U lowers the filled states of the shell that it acts on and raises the empty ones, so these figures depend on its size.", "The shares of the highest filled and the lowest empty state are means over any states that are degenerate with them. Those within 0.3 eV can differ, since a flatter band nearby can outweigh that state.", "The rest of the states lies in shells that aren't named, such as most elements' outer s, or in no orbital, as between the atoms. Most metals' empty p shells aren't projected on, so their neighbours' counts and shares take in part of that weight.", "The remaining notes are on the crystal's structure and ground state.", "In our tests on oxides, the gap in r²SCAN with a U missed measured ones by 0.5 eV on average, and was about as often too wide as too narrow.", "r²SCAN+U can choose the wrong magnetic order, or give one to a crystal that really has none."], "structure": {"cell": {"a": 10.082, "b": 5.119, "c": 7.095, "beta": 110.76}, "sites": [["Ti", "8f", 0.1321, 0.4853, 0.2159], ["V", "4a", 0, 0, 0], ["O", "4e", 0, 0.2132, 0.25], ["O", "8f", 0.0845, 0.3533, 0.9427], ["O", "8f", 0.1953, 0.1714, 0.6639]], "relaxed_in": "r²SCAN+U (U = 1.4 eV on Ti and 1 eV on V)", "starting_structure": "a calculated one from the Open Quantum Materials Database"}, "values": {"filled_shells": {"Ti 3d": {"electrons_per_atom": 1.9, "centre_eV": -5.68, "lower_mark_eV": -7.0, "upper_mark_eV": -2.2}, "V 3d": {"electrons_per_atom": 3.4, "centre_eV": -1.36, "lower_mark_eV": -6.0, "upper_mark_eV": -0.1}, "O 2p": {"electrons_per_atom": 4.9, "centre_eV": -5.13, "lower_mark_eV": -6.9, "upper_mark_eV": -3.5}}, "shares_within_0.3_eV_of_the_valence_band_top_percent": {"V 3d": 79, "Ti 3d": 11, "O 2p": 9, "the rest": 1}, "shares_within_0.3_eV_of_the_conduction_band_bottom_percent": {"Ti 3d": 86, "O 2p": 7, "V 3d": 6, "the rest": 2}, "shares_of_the_highest_filled_state_percent": {"V 3d": 81, "O 2p": 12, "Ti 3d": 7, "the rest": 1}, "shares_of_the_lowest_empty_state_percent": {"Ti 3d": 88, "O 2p": 7, "V 3d": 3, "the rest": 2}}, "ground_state": {"method": "r²SCAN+U", "program": "our DFT code", "energy_above_hull_meV_per_atom": 11, "magnetic_order": "antiferromagnetic"}, "run_times": {"this_property": ["Our DFT code, r²SCAN+U single point with density of states (32 atoms, 120 k-points, 693-point k-mesh for the density of states, spin-polarised): 6.5 min on 16 vCPUs (AMD EPYC)."]}}